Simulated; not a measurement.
{"formula": "CsTlZnCl4", "space_group": "P2_1/m", "property": "relaxed structure and formation energy", "method": {"name": "r²SCAN+rVV10", "program": "our DFT code"}, "notes": ["The values with spin–orbit coupling rest on a further run, with no atom moved. All the others leave it out. In our tests on six compounds, our DFT code and VASP differed by 0.01 eV per atom on average in the coupling's effect on the formation energy.", "The hull is built from a list of measured and predicted phases of these elements, in the same method. Most of those were relaxed by a learned potential and then loosely by DFT, which in a few left the potential's cell as it was.", "Without spin–orbit coupling, which lowers free atoms of Tl, Pb, Bi and Po, the cohesive energy is too high.", "A label such as Cl1 counts that element's sites, in the structure's order.", "The formation energy is relative to bcc Cs, hcp Tl, hcp Zn and Cl₂ molecules.", "Our list of phases has no other structure of this formula, so none was compared.", "Without spin–orbit coupling, the gap in r²SCAN+rVV10 of a halide of Tl or Pb is typically about 10% too narrow.", "With spin–orbit coupling a gap in r²SCAN+rVV10 is usually too narrow, so it needn't be nearer the real one than the gap without."], "structure": {"cell": {"a": 6.401, "b": 7.076, "c": 9.503, "beta": 105.54}, "sites": [["Cs", "2e", 0.2535, 0.25, 0.3994], ["Tl", "2e", 0.6647, 0.25, 0.9785], ["Zn", "2e", 0.1148, 0.25, 0.7825], ["Cl", "2e", 0.1707, 0.25, 0.0304], ["Cl", "2e", 0.7617, 0.25, 0.6628], ["Cl", "4f", 0.2785, -0.0097, 0.7252]], "relaxed_in": "r²SCAN+rVV10", "before_relaxation": {"source": "a calculated one from the Alexandria database", "space_group": "P2_1/m", "cell": {"a": 6.918, "b": 7.405, "c": 9.843, "beta": 110.48}, "sites": [["Cs", "2e", 0.2305, 0.25, 0.4123], ["Tl", "2e", 0.668, 0.25, 0.9716], ["Zn", "2e", 0.0945, 0.25, 0.7949], ["Cl", "2e", 0.1583, 0.25, 0.0398], ["Cl", "2e", 0.7482, 0.25, 0.6651], ["Cl", "4f", 0.2485, 0.0015, 0.7384]]}}, "values": {"formation_energy_eV_per_atom": -1.695, "energy_above_hull_meV_per_atom": 0, "cohesive_energy_eV_per_atom": 3.13, "band_gap_eV": 4.19, "gap_is_direct": false, "least_direct_gap_eV": 4.24, "density_g_per_cm3": 4.36, "volume_Å3_per_atom": 29.62, "magnetic_order": "none", "formation_energy_with_spin_orbit_eV_per_atom": -1.668, "band_gap_with_spin_orbit_eV": 3.86, "least_direct_gap_with_spin_orbit_eV": 3.89, "dimensions_of_bonding": 3, "is_polar": false, "nearest_neighbours_Å": {"Zn–Cl": 2.24, "Tl–Cl": 3.14, "Cs–Cl": 3.4}, "neighbours": {"Cs": "10 Cl at 3.40 to 3.89 Å [1 more Cl at 4.52 Å]", "Tl": "9 Cl at 3.14 to 3.70 Å and 1 Zn at 3.51 Å", "Zn": "4 Cl (1 at 2.24, 2 at 2.25 and 1 at 2.29 Å) [ZnCl₄ tetrahedron]", "Cl1": "1 Zn at 2.29 Å, 4 Tl (1 at 3.14, 1 at 3.33 and 2 at 3.70 Å) and 1 Cs at 3.40 Å", "Cl2": "1 Zn at 2.24 Å, 1 Tl at 3.22 Å and 3 Cs (1 at 3.53 and 2 at 3.58 Å)", "Cl3": "1 Zn at 2.25 Å, 2 Tl at 3.23 and 3.48 Å and 3 Cs (1 at 3.57, 1 at 3.71 and 1 at 3.89 Å)"}, "shortest_distances_of_other_pairs_Å": {"Cs–Zn": 3.97}, "lowest_mixture_of_other_formulas": [{"formula": "CsTl2ZnCl5", "space_group": "I4/mcm", "share_of_atoms": 0.643, "formation_energy_eV_per_atom": -1.596, "structure_is_from": "Alexandria"}, {"formula": "CsZnCl3", "space_group": "Pnma", "share_of_atoms": 0.357, "formation_energy_eV_per_atom": -1.867, "structure_is_from": "our own calculations"}], "energy_above_that_mixture_meV_per_atom": -2}, "notes_on_the_results": {"notes": ["DFT reaches this structure both by itself and after a learned potential has taken the relaxation's first steps. No distortion of lower symmetry was looked for, except any that an order of spins or orbitals brings, so the crystal may be unstable against one.", "Through its 9 Cl, Tl shares faces with 2 Tl and 1 Zn, edges with 2 Tl and 3 Zn, and corners with 4 Tl. Through its 4 Cl, Zn shares a face with 1 Tl, and edges with 3 Tl. That count leaves out Cs.", "No moments survive from a start with parallel spins.", "The band gap is indirect, from the zone-boundary point k = (0.5, 0, −0.5) to a point near k = (0.5, 0.32, −0.49). At their nearest, the two edges' k-points lie 0.28 Å⁻¹ apart. The least direct gap lies at a point near k = (0.5, 0.32, −0.49). Here k is in the reciprocal axes of the conventional cell."], "on_the_method": {"known_error": "On compounds with a large volume per atom in our tests, it missed measured formation enthalpies by 0.06 eV per atom and volumes by 1.7% on average. Its competing phases and elements may have used any of our builds. Put on one zero, their energies agreed within 0.13 meV per atom in nine of ten, but about one magnetic run in fifty ended in another state."}}, "run_times": {"relaxation_and_ground_state": ["The learned potential PET-MAD, first guess at the structure, which DFT may not use (14 atoms): 12 s on 4 vCPUs (Intel Xeon).", "Our DFT code, r²SCAN+rVV10 single point, 3 runs (14 atoms): from 16 s (18 k-points) to 35 s (24 k-points, spin-polarised) on 4 vCPUs (Intel Xeon), summing to 82 s.", "Our DFT code, r²SCAN+rVV10 relaxation, 4 runs (14 atoms): from 5 s (18 k-points, 2 steps) to 10 s (18 k-points, 6 steps) on 16 vCPUs (AMD EPYC), summing to 32 s.", "Our DFT code, r²SCAN+rVV10 single point with band energies, 3 runs (14 atoms, 24 k-points): from 6 s (bands at 30 k-points) to 8 s (bands at 72 k-points) on 16 vCPUs (AMD EPYC), summing to 21 s.", "Our DFT code, r²SCAN+rVV10+SOC single point with band energies, 2 runs (14 atoms, 18 k-points): 9 s (bands at 14 k-points) and 13 s (with a search for the band edges over many further k-points) on 16 vCPUs (AMD EPYC).", "Together these used 26 vCPU-minutes."]}}